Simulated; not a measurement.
{"formula": "Cu2CdGeSe3S", "space_group": "Cm", "property": "surface energy and band edges", "of": {"face": "(0 1 0)", "termination": "CuSe, with CdGeSeS at 1.89 Å beneath it as cut"}, "method": {"name": "r²SCAN on a slab, with HSE06 for the band edges that are marked so", "program": "dft", "known_error": "In our tests on ten faces, ionisation energies were on average 0.4 eV off in HSE06 and 0.8 in r²SCAN, and up to 1.1 and 1.7 too low (MgO), and seven faces' affinities 0.3 and 0.4 eV off on average, and up to 0.9 and 1.2; the surface energy is untested."}, "notes": ["The cut breaks 9.1 Cu–Se (2.42 to 2.43 Å) and 4.5 Cd–Se (2.65 Å) bonds per nm², for the two new faces together.", "The slab is bare and stoichiometric. A learned potential (PET-OMat) chose its cut and starting positions, from which r²SCAN relaxed it, with its middle held. A reconstruction may have been missed.", "The remaining notes are on the crystal's structure and ground state.", "r²SCAN puts Cu's and Ag's filled d levels too high, so such a compound's gap is typically 0.6 to 1.1 eV too narrow, and can close."], "caution": "Some of these results are doubtful; see the notes after them.", "values": {"surface_energy_J_per_m2": 0.54, "ionisation_energy_eV": 5.32, "electron_affinity_eV": 5.02, "ionisation_energy_hse06_eV": 5.86, "electron_affinity_hse06_eV": 4.84, "gap_at_face_eV": 0.3, "tensile_surface_stress_averaged_over_directions_N_per_m": 0.1, "outer_atoms_move_out_from_slab_middle_A": {"Se": 0.24, "Cu": -0.71}}, "structure": {"cell": {"a": 8.054, "b": 8.074, "c": 6.76, "beta": 126.05}, "sites": [["Cu", "4b", 0, 0.2356, 0], ["Cd", "2a", 0.4869, 0, 0.4781], ["Ge", "2a", 0.9993, 0, 0.4831], ["Se", "2a", 0.6307, 0, 0.2102], ["Se", "4b", 0.1311, 0.2315, 0.757], ["S", "2a", 0.0929, 0, 0.2239]], "relaxed_in": "r²SCAN", "starting_structure": "a calculated one from the Open Quantum Materials Database", "slab": {"atoms": 40, "thickness_A": 20.2, "surface_cell": {"a": 6.76, "b": 6.82, "gamma": 107.2}}}, "ground_state": {"method": "r²SCAN", "program": "dft", "energy_above_hull_meV_per_atom": 9, "magnetic_order": "none"}, "notes_on_the_results": {"notes": ["Relaxing moves Cu atoms by up to 1.0 Å, so the values are of a face that has rearranged, and may no longer end as it was cut.", "Another cut of this face gives 0.51 J/m², as the mean of its two sides.", "Another cut of this face gives 0.53 J/m², as the mean of its two sides."]}, "run_times": {"this_property": ["The learned potential PET-OMat, first guess at the structure, which DFT may not use (8 atoms): 13 s on 4 vCPUs (AMD EPYC).", "The learned potential PET-OMat, screening and relaxations of candidate slabs, 3 runs (at most 128 atoms): from 57 s (1 face) to 4.6 min (13 faces) on 16 vCPUs (AMD EPYC), summing to 6.7 min.", "r²SCAN single point, 26 runs: from 17 s (16 atoms, 108 k-points) to 6.2 min (80 atoms, 35 k-points, cell with vacuum) on 16 vCPUs (AMD EPYC), summing to 48 min.", "r²SCAN single point, 5 runs: from 21 s (8 atoms, 175 k-points) to 46 s (8 atoms, 225 k-points) on 4 vCPUs (AMD EPYC), summing to 3.0 min.", "r²SCAN relaxation in a fixed cell, 12 runs (cell with vacuum): from 31 s (24 atoms, 16 k-points, 5 steps) to 6.8 min (80 atoms, 20 k-points, 7 steps) on 16 vCPUs (AMD EPYC), summing to 23 min.", "r²SCAN single point with band energies, 3 runs (cell with vacuum): from 72 s (32 atoms, 25 k-points, bands at 38 k-points) to 3.0 min (64 atoms, 15 k-points, bands at 17 k-points) on 16 vCPUs (AMD EPYC), summing to 5.6 min.", "r²SCAN single point with band energies, 2 runs (8 atoms, bands at 1 k-point): 16 s (80 k-points) and 17 s (5×5×5 k-mesh) on 4 vCPUs (AMD EPYC).", "HSE06 single point with band energies (8 atoms, 80 k-points, bands at 1 k-point): 23 s on 16 vCPUs (AMD EPYC).", "HSE06 single point, 5 runs (cell with vacuum): from 67 s (24 atoms, 9 k-points) to 6.4 min (48 atoms, 6 k-points) on 16 vCPUs (AMD EPYC), summing to 14 min.", "Together these used 26 vCPU-hours.", "These runs were for 6 cuts of its faces together."]}}